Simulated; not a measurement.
{"formula": "BaSrZn4", "space_group": "Imm2", "property": "relaxed structure and formation energy", "method": {"name": "r²SCAN", "program": "dft", "known_error": "On alloys and other crystals with few anions or none in our tests, it missed measured formation enthalpies by 0.05 eV per atom and volumes by 1.5% on average. Its competing phases and elements may have used any of our builds. Put on one zero, their energies agreed within 0.13 meV per atom in nine of ten, but about one magnetic run in fifty ended in another state."}, "notes": ["A learned potential took the relaxation's first steps, and DFT finished it. No distortion of lower symmetry was looked for, except any that an order of spins or orbitals brings, so the crystal may be unstable against one.", "The hull is built from a list of measured and predicted phases of these elements, in the same method. Most of those were relaxed by a learned potential and then loosely by DFT, which in a few left the potential's cell as it was.", "The states at the Fermi level are averaged over about 0.1 eV.", "A label such as Zn1 counts that element's sites, in the structure's order.", "The formation energy is relative to bcc Ba, fcc Sr (ferromagnetic in r²SCAN, unlike the real metal; the moments lower that metal by about 8 meV per Sr atom) and hcp Zn."], "structure": {"cell": {"a": 4.89, "b": 7.905, "c": 7.65}, "sites": [["Ba", "2a", 0, 0, 0], ["Sr", "2b", 0, 0.5, 0.1152], ["Zn", "4d", 0, 0.1719, 0.4047], ["Zn", "4d", 0, 0.3251, 0.7239]], "relaxed_in": "r²SCAN", "before_relaxation": {"source": "a calculated one from the Open Quantum Materials Database", "space_group": "Imm2", "cell": {"a": 4.833, "b": 7.924, "c": 7.914}, "sites": [["Ba", "2a", 0, 0, 0], ["Sr", "2b", 0, 0.5, 0.0949], ["Zn", "4d", 0, 0.1843, 0.3888], ["Zn", "4d", 0, 0.3145, 0.7193]]}}, "values": {"formation_energy_eV_per_atom": -0.212, "energy_above_hull_meV_per_atom": 25, "cohesive_energy_eV_per_atom": 1.83, "band_gap_eV": 0.0, "states_at_fermi_level_per_eV_per_atom": 0.52, "unenhanced_sommerfeld_coefficient_mJ_per_K2_per_mol_of_atoms": 1.22, "density_g_per_cm3": 5.46, "volume_Å3_per_atom": 24.64, "magnetic_order": "none", "dimensions_of_bonding": 3, "is_polar": true, "nearest_neighbours_Å": {"Zn–Zn": 2.72, "Sr–Zn": 3.23, "Ba–Zn": 3.29}, "neighbours": {"Ba": "12 Zn at 3.29 to 3.64 Å and 2 Sr at 3.83 Å", "Sr": "12 Zn at 3.23 to 3.64 Å and 2 Ba at 3.83 Å", "Zn1": "4 Zn (1 at 2.72, 1 at 2.73 and 2 at 2.81 Å), 3 Sr (2 at 3.23 and 1 at 3.41 Å) and 3 Ba (1 at 3.38 and 2 at 3.64 Å)", "Zn2": "4 Zn (1 at 2.73, 1 at 2.77 and 2 at 2.81 Å), 3 Ba (2 at 3.29 and 1 at 3.33 Å) and 3 Sr (1 at 3.30 and 2 at 3.64 Å)"}, "lowest_mixture_of_other_formulas": [{"formula": "SrZn2", "space_group": "Imma", "share_of_atoms": 0.5, "formation_energy_eV_per_atom": -0.246, "structure_is_from": "the Materials Project"}, {"formula": "Ba2Zn3", "space_group": "Immm", "share_of_atoms": 0.357, "formation_energy_eV_per_atom": -0.215, "structure_is_from": "Alexandria"}, {"formula": "BaZn5", "space_group": "Cmcm", "share_of_atoms": 0.143, "formation_energy_eV_per_atom": -0.26, "structure_is_from": "the Materials Project"}], "energy_above_that_mixture_meV_per_atom": 25}, "notes_on_the_results": {"notes": ["Another structure of this formula, one from Alexandria in space group Immm, lies 6 meV per atom below the crystal. That structure has a formation energy of −0.218 eV per atom and 26.5 Å³ per atom, and is listed with 6 atoms in its primitive cell. On its own mesh of k-points, that structure's gap is zero in r²SCAN.", "No lower state came from starting with parallel spins."]}, "run_times": {"relaxation_and_ground_state": ["The learned potential PET-MAD, first guess at the structure, which DFT may not use (6 atoms): 12 s on 4 vCPUs (AMD EPYC).", "r²SCAN single point, 5 runs (6 atoms): from 12 s (256 k-points, light settings) to 30 s (640 k-points) on 4 vCPUs, summing to 1.7 min.", "r²SCAN relaxation (6 atoms, 256 k-points, 5 steps): 22 s on 4 vCPUs (Intel Xeon).", "r²SCAN single point with band energies (6 atoms, 320 k-points, bands at 231 k-points): 10 s on 16 vCPUs (AMD EPYC).", "Together these used 12 vCPU-minutes."]}}